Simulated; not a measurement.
{"formula": "TlSrTeBr", "space_group": "R3m", "property": "orbital make-up of the electronic states", "method": {"name": "r²SCAN+rVV10, with Löwdin's projections of the states", "program": "our DFT code", "known_error": "In our tests on 61 crystals, our DFT code and VASP agreed within 0.05 eV on a centre and 1 point on a share nine times in ten, but another choice of orbitals often changes a share by 10 to 60% of itself, and typically moves a centre by 0.1 eV, or by 0.3 for an early metal's d and 0.7 for a metal's p."}, "notes": ["Our DFT code projects the states on free atoms' orbitals, made orthogonal by Löwdin's method, and our own script averages over energy, so counts and shares are approximate.", "A shell's centre is the mean energy of the middle 80% of its filled states, over all its element's atoms, and its marks are the means around their 10% and 90% points. Its count includes its share of the bonds, so a formally empty shell has one too.", "Energies are from the valence-band top, and states are counted down to −17 eV. A shell may have gaps between its marks, so its centre is a mean and needn't be a level. Weight in a distant band can pull a mark far out, and the centre too.", "The shares of the highest filled and the lowest empty state are means over any states that are degenerate with them. Those within 0.3 eV can differ, since a flatter band nearby can outweigh that state.", "The rest of the states lies in shells that aren't named, such as most elements' outer s, or in no orbital, as between the atoms. Most metals' empty p shells aren't projected on, so their neighbours' counts and shares take in part of that weight.", "The empty d shell of Sr is projected on for the shares, and not for the counts.", "The d shell of Sr is wide enough to take in part of the neighbours' states, so its weight in the filled states can be too high.", "These states are calculated without spin–orbit coupling, which would split Br 4p, Te 5p and Tl 6p.", "The remaining notes are on the crystal's structure and ground state.", "Without spin–orbit coupling, the gap in r²SCAN+rVV10 of a halide of Tl or Pb is typically about 10% too narrow.", "With spin–orbit coupling a gap in r²SCAN+rVV10 is usually too narrow, so it needn't be nearer the real one than the gap without."], "structure": {"cell": {"a": 4.633, "c": 23.907}, "sites": [["Tl", "3a", 0, 0, 0], ["Sr", "3a", 0, 0, 0.4903], ["Te", "3a", 0, 0, 0.7454], ["Br", "3a", 0, 0, 0.2253]], "relaxed_in": "r²SCAN+rVV10", "starting_structure": "a calculated one from the Alexandria database"}, "values": {"filled_shells": {"Tl 6s": {"electrons_per_atom": 1.9, "centre_eV": -4.46, "lower_mark_eV": -5.4, "upper_mark_eV": -0.7}, "Tl 6p": {"electrons_per_atom": 1.1, "centre_eV": null, "lower_mark_eV": null, "upper_mark_eV": -0.7}, "Te 5s": {"electrons_per_atom": 1.8, "centre_eV": -9.9, "lower_mark_eV": -10.8, "upper_mark_eV": -8.8}, "Te 5p": {"electrons_per_atom": 4.9, "centre_eV": -1.24, "lower_mark_eV": -3.4, "upper_mark_eV": -0.5}, "Br 4p": {"electrons_per_atom": 5.7, "centre_eV": -3.36, "lower_mark_eV": -3.9, "upper_mark_eV": -2.9}}, "shares_within_0.3_eV_of_the_valence_band_top_percent": {"Te 5p": 55, "Tl 6s": 17, "Sr 4d": 10, "Br 4p": 9, "Tl 6p": 5, "Te 5s": 1, "the rest": 3}, "shares_within_0.3_eV_of_the_conduction_band_bottom_percent": {"Tl 6p": 55, "Sr 4d": 9, "Te 5p": 7, "Te 5s": 6, "Br 4p": 1, "Tl 6s": 1, "the rest": 21}, "shares_of_the_highest_filled_state_percent": {"Te 5p": 53, "Tl 6s": 20, "Br 4p": 15, "Sr 4d": 4, "Te 5s": 2, "Tl 6p": 2, "the rest": 4}, "shares_of_the_lowest_empty_state_percent": {"Tl 6p": 51, "Te 5s": 14, "Sr 4d": 4, "the rest": 31}}, "ground_state": {"method": "r²SCAN+rVV10", "program": "our DFT code", "energy_above_hull_meV_per_atom": 47, "magnetic_order": "none"}, "notes_on_the_results": {"notes": ["Part of Tl 6p lies far down, among the s bands, which pull its lower mark down to −10.3 eV, and can pull its centre too, which comes out at −2.95 eV, so neither is given as a value."]}, "run_times": {"this_property": ["Our DFT code, r²SCAN+rVV10 single point with density of states, 2 runs (4 atoms, 7×7×7 k-mesh, 14×14×14 k-mesh for the density of states): 24 to 26 s each on 16 vCPUs (Intel Xeon).", "Of these, the runs added for the analysis of the shells (methods run: r²SCAN+rVV10) used 6.9 vCPU-minutes.", "Of these, the runs added for the analysis of the band edges (methods run: r²SCAN+rVV10) used 6.4 vCPU-minutes.", "A calculation may also rest on runs that weren't added for it."]}}